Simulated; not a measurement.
{"reaction": "[Cu(H₂O)₄]⁺ + C₅H₇NO₄²⁻ ⇌ [Cu(C₅H₇NO₄)(H₂O)]⁻ + 3 H₂O", "what": "Binding of C₅H₇NO₄²⁻, to give Cu(I) with 1 × L-glutamate, at a net charge of −1", "ligand": {"name": "L-glutamate", "as_a_neutral_molecule": "C₅H₉NO₄", "SMILES_without_its_movable_protons,_and_with_its_donors_numbered": "[NH2:1][C@@H](CCC([O-:4])=[O:5])C([O-:2])=[O:3]"}, "about": "An equilibrium in water at 25 °C and infinite dilution, of the sort that decides what wet etches, cleans and polishes dissolve and keep in solution. A complex here has one central atom, and is given in its lowest form found, with whatever number of bound waters that has. Ions and ligands are crossed to fill series, so many of these species would really precipitate, polymerise or react further, or form too slowly to be seen, and none of that is considered.", "series": ["Binding of C₅H₇NO₄²⁻, to give M(I) with 1 × L-glutamate, at a net charge of −1", "Binding of L, with a charge of −2, to give Cu(I) with 1 × L, at a net charge of −1", "Binding of C₅H₇NO₄²⁻, to give Cu(I) with n × L-glutamate, at a net charge of +1 − 2n"], "method": {"solvent": "There are two models of the water, both inside a continuum. The fuller one gives each solute 12 explicit outer waters, beyond any that are bound to its centre. The other has no outer waters. The continuum has no hydrogen bonds, and hydrates small or highly charged ions too weakly, so without outer waters a reaction that neutralises charge is often too favourable by many powers of ten.", "structures": "The learned potential OrbMol-v2, with a cheap continuum and corrections from DFT, searched the number of bound waters, the donors, the protons' places, the shape and the conformation. The lowest forms were then relaxed in B3LYP-D4 by PySCF, in C-PCM water with SMD's radii, with def2-SVP on H to F, def2-TZVP on heavier atoms (less the main groups' f functions), and diffuse functions on N, chalcogens and halogens. They were ranked by their free energy in ωB97M-V, the main method, less 8 kJ/mol for each bound water, which is our estimate of its gain from outer waters. The lowest was given outer waters, as were any close second and any likely form with one or two more bound waters, which may last only among outer ones. The lowest of those was then taken, by that method and the potential's vibrations, or by DFT's own where those were in doubt. It's used in every method. The model with no outer waters uses the form from which that cluster was begun, which needn't be its own lowest. Except under its clusters, a species is described below as it is with no outer waters.", "outer_waters": "The learned potential searched about 250 arrangements of the outer waters on that form, and B3LYP-D4 relaxed the whole of the likeliest cluster in which the solute keeps its protons and ligands. Its vibrations are from one-sided differences of DFT's forces, less the potential's estimate of their anharmonic error. A solute X has the chemical potential of X(H₂O)₁₂, less that of (H₂O)₁₂ at a twelfth of the liquid's concentration. One minimum so stands for the liquid's many arrangements. Bound waters may come off as it relaxes, which leaves more than 12 outer ones, and those further ones are subtracted at water's own chemical potential. The solute's conformation isn't searched again among the waters, so it may keep an inner hydrogen bond that they would really open. A free ligand, or an ion with only water's ligands, usually has the mean of two or three independent searches. Any CCSD(T) value with outer waters is ωB97M-V's, plus what CCSD(T) changes in the reaction without them, in which each proton is for this counted as H₃O⁺ less H₂O. There is none if a species has another form among the waters.", "free_energies": "All methods share the terms for nuclear motion: a rigid rotor with B3LYP-D4's unscaled harmonic vibrations, from differences of its forces, with Grimme's free-rotor entropy for modes under about 100 cm⁻¹. Small imaginary wavenumbers, which waters' nearly free turns often give, count as real. The terms include the spin's multiplicity and the symmetry number, which for a complex and its clusters is that of its donors on the nearest ideal polyhedron, halved if it's chiral and its ligand isn't. A linear complex has the whole molecule's, if that is larger. Other forms, conformers and orbital degeneracy aren't counted. Solutes are at 1 mol/L, and water is the pure liquid.", "energies": "Final energies are single points by PySCF, in the def2-TZVPD basis with density fitting, in SMD's continuum of water at 25 °C, with SMD18's radii for Br and I and at least 2 Å for each metal. Elements past Kr have def2's scalar-relativistic core potentials, and there is no other relativity, no spin–orbit coupling and no counterpoise correction. The second continuum is C-PCM, with 1.2 times the van der Waals radii (1.32 Å for H, and at least 2.4 Å for metals) and no surface tensions. The values in a vacuum are on the same structures. There most ions with two or more negative charges don't bind their last electrons, which only the basis holds in. CCSD(T) is a composite estimate of its basis limit in a vacuum, with ωB97M-V's solvation energy added: Hartree–Fock in quadruple zeta, MP2's correlation extrapolated from triple and quadruple zeta (both by PySCF), and Psi4's DLPNO-CCSD(T) less its local MP2 in triple zeta, with its normal cut-offs, but for a tight one on pairs and looser ones on triples. The bases are jun-cc-pV(n+d)Z for H, B to F and Al to Cl, cc-pwCVnZ for the d block, and aug-cc-pwCVnZ less its highest diffuse shell for the heavier p block, with core potentials from Cu on. The d block's outer cores and the heavier p block's d shells are correlated, and other cores are frozen. On 14 small reactions of ours, the local approximation was 0.014 eV (0.6% of their mean size) from canonical CCSD(T) on average, and at most 0.04 eV (3%), and bound every complex a little too weakly.", "water": "With outer waters, a water molecule's chemical potential is the step from (H₂O)₁₂ to (H₂O)₁₃, by the means of about 16 searches of each. Without them, it's that of one molecule in the continuum, at 55.34 mol/L.", "properties": "Charges, spins and Wiberg's bond orders are of ωB97M-V's orbitals in SMD, in intrinsic atomic orbitals that are built on the free atoms' Hartree–Fock orbitals. The frontier levels are that calculation's too, where the lowest empty one is often a diffuse state, and the dipole is about the centre of mass.", "tests": "Of 464 species that were searched again with twice the starts, 13 came out over 14 kJ/mol lower with outer waters, which is 2.5 powers of ten in a constant, and 13 as much higher. The largest fall was 25 kJ/mol. Of 925 searches of outer waters on ions that had several, 1 ended over 25 kJ/mol above their middle one, or the lower of two. Such a stray is left out, but wouldn't be noticed in a complex with a ligand, which nearly always has only one. In 189 reactions with no outer waters, ωB97M-V/def2-QZVPPD was 2.9 kJ/mol from the main method on average (4.2% of their free energies' mean size). In 189 reactions with no outer waters, ωB97M-V by Psi4 was 0.9 kJ/mol from the main method on average (1.3% of their free energies' mean size).", "runs": "The runs below include those on rival forms, whose warnings needn't apply to the forms that are used."}, "results": [{"model": "with 12 outer waters", "equation": "[Cu(H₂O)₄]⁺ + C₅H₇NO₄²⁻ ⇌ [Cu(C₅H₇NO₄)(H₂O)]⁻ + 3 H₂O", "known_error": "Against 553 binding constants that were measured, or follow from measured constants, ωB97M-V's values with 12 outer waters were 2.5 powers of ten off on average (50% of their mean size), with a mean error of +1.8. The other methods' average misses were: PBE0-D3(BJ) 3.3, r²SCAN-D4 2.9, CCSD(T) 2.5 (on 131). Between like-charged cases that differ only in the ion or the ligand, the 2741 changes were off by 67% of their measured mean size, and 92% of the 1754 of a power of ten or more had the right sign. Within one oxidation state, the 2708 changes were off by 67% of their measured mean size, and 92% of the 1736 of a power of ten or more had the right sign. The check of ωB97M-V, whose marks were 2 powers of ten, 50% and 85%, was missed. For the 172 with a ligand that we class, like this one, as binding by two donors, the mean error was +2.3, with a standard deviation of 1.8. For the 7 with this case's charges, the mean error was +0.3, with a standard deviation of 2.8. For the 5 with this ion, the mean error was −1.1, with a standard deviation of 1.3. For the 4 with this ligand, the mean error was +2.7.", "scatter": "Independent searches of one solute's outer waters scatter by about 6 kJ/mol, which here is a standard deviation of about 1.4 in the value.", "log₁₀ K of binding": {"ωB97M-V": 7.4, "PBE0-D3(BJ)": 9.4, "r²SCAN-D4": 9.8, "CCSD(T)": 9.8}, "agreement": "The 4 methods agree in sign, and span 2.4, or 32% of ωB97M-V's value. They share the structures and the model of the water, whose errors aren't in that spread."}, {"model": "with no outer waters", "equation": "[Cu(H₂O)₄]⁺ + C₅H₇NO₄²⁻ ⇌ [Cu(C₅H₇NO₄)(H₂O)]⁻ + 3 H₂O", "known_error": "Against 553 binding constants that were measured, or follow from measured constants, ωB97M-V's values with no outer waters were 9.3 powers of ten off on average (185% of their mean size), with a mean error of +9.3. The other methods' average misses were: PBE0-D3(BJ) 10.0, r²SCAN-D4 10.1, LC-ωPBE-D3(BJ) 10.4, CCSD(T) 9.1 (on 188). Between like-charged cases that differ only in the ion or the ligand, the 2741 changes were off by 121% of their measured mean size, and 93% of the 1754 of a power of ten or more had the right sign. Within one oxidation state, the 2708 changes were off by 120% of their measured mean size, and 93% of the 1736 of a power of ten or more had the right sign. The check of ωB97M-V, whose marks were 2 powers of ten, 50% and 85%, was missed. For the 172 with a ligand that we class, like this one, as binding by two donors, the mean error was +9.8, with a standard deviation of 4.6. For the 7 with this case's charges, the mean error was +9.1, with a standard deviation of 3.3. For the 5 with this ion, the mean error was +1.9, with a standard deviation of 2.8. For the 4 with this ligand, the mean error was +13.5.", "log₁₀ K of binding": {"ωB97M-V": 13.2, "PBE0-D3(BJ)": 14.8, "r²SCAN-D4": 15.9, "LC-ωPBE-D3(BJ)": 15.7, "CCSD(T)": 15.7}, "agreement": "The 5 methods agree in sign, and span 2.7, or 20% of ωB97M-V's value. They share the structures and the model of the water, whose errors aren't in that spread.", "in_another_continuum": {"ωB97M-V in C-PCM": 16.3}}], "free_energy's_parts_kJ_per_mol": {"ωB97M-V energy in a vacuum": -799.2, "ωB97M-V SMD solvation": 736.8, "B3LYP-D4 nuclear motion, with spin and symmetry": -13.0, "total with no outer waters": -75.4, "ωB97M-V change to the model with outer waters": 33.4, "total with 12 outer waters": -42.0}, "species": [{"species": "[Cu(H₂O)₄]⁺", "spin": "singlet", "coordination_number": 4, "shape": "tetrahedral", "bonds_to_the_centre": [{"donor": "H₂O", "B3LYP-D4_lengths_Å": [2.13, 2.135, 2.158, 2.171], "ωB97M-V_bond_orders": [0.12, 0.11, 0.1, 0.1]}], "ωB97M-V_charges_e": {"Cu": 0.76, "H₂O, on average": 0.06}, "most_positive_proton": {"on": "O", "ωB97M-V_charge_e": 0.43, "B3LYP-D4_bond_length_Å": 0.97}, "ωB97M-V_levels_eV": {"highest filled": -8.526, "lowest empty": 0.333}, "ωB97M-V_dipole_D": 4.19, "ωB97M-V_SMD_solvation_energy_kJ_per_mol": -285.2, "CCSD_T1_diagnostic": 0.0129, "B3LYP-D4_zero_point_energy_kJ_per_mol": 247.7, "B3LYP-D4_symmetric_stretch_of_the_bonds_to_the_centre_cm⁻¹": 277, "symmetry_number": 12, "searched": {"relaxations by the learned potential": 264, "constitutions ranked by DFT": 9, "forms that DFT began to relax": 6}, "other_forms": [{"form": "[Cu(H₂O)₃]⁺", "spin": "singlet", "shape": "T-shaped", "donors": {"H₂O": 3}, "free_energy_above_it_with_no_outer_waters_kJ_per_mol": {"ωB97M-V": -3.2, "PBE0-D3(BJ)": -3.8, "r²SCAN-D4": -4.4, "LC-ωPBE-D3(BJ)": -6.5}}, {"form": "[Cu(H₂O)₂]⁺", "spin": "singlet", "shape": "linear", "donors": {"H₂O": 2}, "free_energy_above_it_with_no_outer_waters_kJ_per_mol": {"ωB97M-V": -0.9, "PBE0-D3(BJ)": -2.3, "r²SCAN-D4": 0.8, "LC-ωPBE-D3(BJ)": -6.2}}], "forms_compared_with_outer_waters": {"about": "Each is from its own search, and as DFT left it. Their free energies are by ωB97M-V and the learned potential's vibrations, and are unsure by about 10 kJ/mol. ", "forms": [{"form": "[Cu(H₂O)₄]⁺", "spin": "singlet", "shape": "tetrahedral", "donors": {"H₂O": 4}, "free_energy_kJ_per_mol": 0}, {"form": "[Cu(H₂O)₃]⁺", "spin": "singlet", "shape": "trigonal planar", "donors": {"H₂O": 3}, "free_energy_kJ_per_mol": 6}]}, "its_clusters_with_outer_waters": [{"hydrogen_bonds_given_to_the_outer_waters": 8, "hydrogen_bonds_taken_from_them": 4, "ωB97M-V_charge_on_them_e": 0.31, "B3LYP-D4_bonds_to_the_centre_Å": {"H₂O": [2.062, 2.175, 2.176, 2.201]}, "ωB97M-V_chemical_potential_less_that_with_no_outer_waters_kJ_per_mol": -1.8}, {"hydrogen_bonds_given_to_the_outer_waters": 8, "hydrogen_bonds_taken_from_them": 4, "ωB97M-V_charge_on_them_e": 0.32, "B3LYP-D4_bonds_to_the_centre_Å": {"H₂O": [2.064, 2.183, 2.183, 2.208]}, "ωB97M-V_chemical_potential_less_that_with_no_outer_waters_kJ_per_mol": -3.8}]}, {"species": "C₅H₇NO₄²⁻", "spin": "singlet", "most_positive_proton": {"on": "N", "ωB97M-V_charge_e": 0.292, "B3LYP-D4_bond_length_Å": 1.022}, "ωB97M-V_most_negative_donor's_charge_e": -0.79, "ωB97M-V_levels_eV": {"highest filled": -8.97, "lowest empty": 1.193}, "ωB97M-V_dipole_D": 11.01, "ωB97M-V_SMD_solvation_energy_kJ_per_mol": -866.5, "CCSD_T1_diagnostic": 0.0163, "B3LYP-D4_zero_point_energy_kJ_per_mol": 330.0, "symmetry_number": 1, "searched": {"relaxations by the learned potential": 220, "constitutions ranked by DFT": 1, "forms that DFT began to relax": 5}, "its_clusters_with_outer_waters": [{"hydrogen_bonds_given_to_the_outer_waters": 0, "hydrogen_bonds_taken_from_them": 9, "ωB97M-V_charge_on_them_e": -0.71, "ωB97M-V_chemical_potential_less_that_with_no_outer_waters_kJ_per_mol": -39.1}, {"hydrogen_bonds_given_to_the_outer_waters": 1, "hydrogen_bonds_taken_from_them": 10, "ωB97M-V_charge_on_them_e": -0.72, "ωB97M-V_chemical_potential_less_that_with_no_outer_waters_kJ_per_mol": -47.2}, {"hydrogen_bonds_given_to_the_outer_waters": 1, "hydrogen_bonds_taken_from_them": 10, "ωB97M-V_charge_on_them_e": -0.74, "ωB97M-V_chemical_potential_less_that_with_no_outer_waters_kJ_per_mol": -45.8}]}, {"species": "[Cu(C₅H₇NO₄)(H₂O)]⁻", "spin": "singlet", "coordination_number": 3, "shape": "distorted T-shaped", "opposite_each_other": ["H₂O and amine N of C₅H₇NO₄"], "bonds_to_the_centre": [{"donor": "amine N of C₅H₇NO₄", "B3LYP-D4_lengths_Å": [1.972], "ωB97M-V_bond_orders": [0.23]}, {"donor": "carboxyl O (like atom 2) of C₅H₇NO₄", "B3LYP-D4_lengths_Å": [2.27], "ωB97M-V_bond_orders": [0.07]}, {"donor": "H₂O", "B3LYP-D4_lengths_Å": [1.976], "ωB97M-V_bond_orders": [0.18]}], "ωB97M-V_charges_e": {"Cu": 0.72, "C₅H₇NO₄": -1.73, "H₂O": 0.02}, "most_positive_proton": {"on": "O", "ωB97M-V_charge_e": 0.429, "B3LYP-D4_bond_length_Å": 0.971}, "ωB97M-V_levels_eV": {"highest filled": -8.333, "lowest empty": 0.737}, "ωB97M-V_dipole_D": 9.39, "ωB97M-V_SMD_solvation_energy_kJ_per_mol": -322.5, "CCSD_T1_diagnostic": 0.0178, "B3LYP-D4_zero_point_energy_kJ_per_mol": 404.3, "symmetry_number": 1, "searched": {"relaxations by the learned potential": 264, "constitutions ranked by DFT": 32, "forms that DFT began to relax": 9}, "other_forms": [{"form": "[Cu(C₅H₇NO₄)(H₂O)₂]⁻", "spin": "singlet", "shape": "T-shaped", "donors": {"amine N of C₅H₇NO₄": 1, "H₂O": 2}, "free_energy_above_it_with_no_outer_waters_kJ_per_mol": {"ωB97M-V": 12.2, "PBE0-D3(BJ)": 7.3, "r²SCAN-D4": 6.3, "LC-ωPBE-D3(BJ)": 12.7}}, {"form": "[Cu(C₅H₇NO₄)(H₂O)₃]⁻", "spin": "singlet", "shape": "tetrahedral", "donors": {"amine N of C₅H₇NO₄": 1, "H₂O": 3}, "free_energy_above_it_with_no_outer_waters_kJ_per_mol": {"ωB97M-V": 25.2, "PBE0-D3(BJ)": 22.8, "r²SCAN-D4": 20.3, "LC-ωPBE-D3(BJ)": 30.8}}], "B3LYP-D4_harmonic_wavenumbers_cm⁻¹": "24 67 75 84 93 114 140 175 231 263 269 343 374 387 411 475 503 554 576 609 611 678 694 781 834 871 908 918 945 1013 1041 1076 1115 1168 1196 1254 1312 1342 1352 1377 1408 1419 1420 1444 1546 1586 1590 1592 3033 3055 3067 3094 3107 3165 3477 3542 3791", "B3LYP-D4_atoms_Å": "Cu 0.000 0.000 0.000; N 0.359 -0.325 1.912; C -0.758 0.236 2.708; C -0.591 1.748 2.956; C -0.653 2.671 1.733; C 0.618 2.817 0.885; O 0.459 3.133 -0.343; O 1.740 2.687 1.434; C -2.112 -0.060 2.022; O -2.106 -0.325 0.782; O -3.139 0.012 2.739; H 0.412 -1.335 2.065; H 1.248 0.057 2.243; H -0.789 -0.251 3.695; H -1.392 2.038 3.653; H 0.357 1.906 3.493; H -1.496 2.416 1.073; H -0.860 3.696 2.090; O 0.070 0.917 -1.749; H 0.832 0.683 -2.303; H 0.245 1.843 -1.412", "forms_compared_with_outer_waters": {"about": "Each is from its own search, and as DFT left it. Their free energies are by ωB97M-V and the learned potential's vibrations, and are unsure by about 10 kJ/mol. ", "forms": [{"form": "[Cu(C₅H₇NO₄)(H₂O)]⁻", "spin": "singlet", "shape": "T-shaped", "donors": {"amine N of C₅H₇NO₄": 1, "carboxyl O (like atom 2) of C₅H₇NO₄": 1, "H₂O": 1}, "free_energy_kJ_per_mol": 0}, {"form": "[Cu(C₅H₇NO₄)(H₂O)₂]⁻", "spin": "singlet", "shape": "T-shaped", "donors": {"amine N of C₅H₇NO₄": 1, "H₂O": 2}, "free_energy_kJ_per_mol": 11}, {"form": "[Cu(C₅H₇NO₄)(H₂O)₃]⁻", "spin": "singlet", "shape": "tetrahedral", "donors": {"amine N of C₅H₇NO₄": 1, "H₂O": 3}, "free_energy_kJ_per_mol": 13}]}, "its_clusters_with_outer_waters": [{"hydrogen_bonds_given_to_the_outer_waters": 3, "hydrogen_bonds_taken_from_them": 9, "ωB97M-V_charge_on_them_e": -0.41, "B3LYP-D4_bonds_to_the_centre_Å": {"amine N of C₅H₇NO₄": [1.948], "carboxyl O (like atom 2) of C₅H₇NO₄": [2.497], "H₂O": [1.938]}, "ωB97M-V_chemical_potential_less_that_with_no_outer_waters_kJ_per_mol": -40.6}], "the_first_cluster's_B3LYP-D4_atoms_Å": "Cu 0.000 0.000 0.000; N -0.238 -0.011 1.933; C -1.426 0.694 2.458; C -1.211 2.222 2.584; C -1.519 3.096 1.362; C -0.601 3.018 0.149; O -1.121 3.207 -0.991; O 0.640 2.833 0.323; C -2.653 0.399 1.588; O -2.467 0.064 0.383; O -3.790 0.556 2.109; H -0.312 -1.010 2.163; H 0.602 0.342 2.398; H -1.647 0.316 3.468; H -1.868 2.568 3.395; H -0.181 2.393 2.931; H -2.555 2.951 1.024; H -1.458 4.150 1.687; O 0.619 -0.174 -1.828; H 1.615 -0.175 -1.821; H 0.359 0.639 -2.370; O -5.148 -2.730 -0.533; H -4.166 -2.725 -0.517; H -5.400 -1.853 -0.164; O -0.711 -3.077 1.821; H -1.224 -2.960 0.988; H 0.138 -3.448 1.539; O -0.172 1.932 -3.180; H -0.987 1.515 -3.547; H -0.489 2.472 -2.410; O -2.328 -2.535 -0.394; H -1.935 -2.462 -1.293; H -2.404 -1.596 -0.103; O -2.487 0.511 -3.820; H -2.902 0.902 -3.012; H -2.146 -0.363 -3.535; O -4.199 1.368 4.688; H -4.028 1.058 3.765; H -4.915 0.801 5.010; O -3.430 1.754 -1.540; H -2.688 2.382 -1.375; H -3.266 1.064 -0.858; O 3.258 0.218 -1.597; H 3.832 0.030 -2.354; H 3.073 1.193 -1.642; O 2.413 2.807 -1.708; H 1.884 2.764 -2.521; H 1.730 2.837 -0.982; O -1.243 -1.903 -2.879; H -0.927 -2.548 -3.530; H -0.443 -1.413 -2.576; O 2.428 1.764 2.095; H 1.733 2.157 1.516; H 2.970 1.234 1.492; O -5.854 -0.212 0.507; H -6.628 -0.266 1.086; H -5.112 0.088 1.095"}], "run_times": ["a search by a learned potential (OrbMol-v2, with a cheap continuum), with single points by B3LYP-D4 in C-PCM water in PySCF, 2 runs (3 to 16 atoms): 18 to 95 s each on 8 vCPUs (AMD EPYC).", "relaxation of the likeliest forms by B3LYP-D4 in C-PCM water, in PySCF, 2 runs (3 to 13 atoms): 17 to 305 s each on 4 vCPUs (AMD EPYC).", "a search by a learned potential (OrbMol-v2, with a cheap continuum), with single points and forces by B3LYP-D4 in C-PCM water in PySCF (13 atoms): 83 s on 8 vCPUs (AMD EPYC).", "vibrations by B3LYP-D4 in C-PCM water, in PySCF, 4 runs (3 to 13 atoms): 5 to 208 s each on 4 vCPUs (AMD EPYC).", "def2-TZVPD single points in PySCF, in four functionals in SMD water, and in ωB97M-V also in C-PCM and a vacuum, 11 runs (3 to 24 atoms): 11 to 1,206 s each on 4 vCPUs (AMD EPYC).", "a search of outer waters by a learned potential (OrbMol-v2, with a cheap continuum), 11 runs (46 to 63 atoms): 602 to 1,531 s each on 32 vCPUs (AMD EPYC, Intel Xeon).", "relaxation with outer waters by B3LYP-D4 in C-PCM water, in PySCF, 9 runs (46 to 60 atoms): 387 to 1,173 s each on 16 vCPUs (AMD EPYC, Intel Xeon).", "def2-TZVPD single points in PySCF, in three functionals in SMD water, 7 runs (46 to 53 atoms): 637 to 1,221 s each on 16 vCPUs (AMD EPYC, Intel Xeon).", "vibrations with outer waters by B3LYP-D4 in C-PCM water, in PySCF, 13 runs (49 to 57 atoms): 1,102 to 2,330 s each on 32 vCPUs (AMD EPYC, Intel Xeon).", "a search by a learned potential (OrbMol-v2, with a cheap continuum), with single points by B3LYP-D4 in C-PCM water in PySCF (17 atoms): 163 s on 16 vCPUs (AMD EPYC).", "relaxation of the likeliest forms by B3LYP-D4 in C-PCM water, in PySCF, 2 runs (17 to 27 atoms): 288 to 1,039 s each on 8 vCPUs (AMD EPYC, Intel Xeon).", "vibrations by B3LYP-D4 in C-PCM water, in PySCF, 4 runs (17 to 27 atoms): 266 to 780 s each on 16 vCPUs (AMD EPYC).", "a search by a learned potential (OrbMol-v2, with a cheap continuum), with single points and forces by B3LYP-D4 in C-PCM water in PySCF (27 atoms): 796 s on 16 vCPUs (AMD EPYC).", "def2-TZVPD single points in PySCF, in four functionals in SMD water, and in ωB97M-V also in C-PCM and a vacuum (27 atoms): 717 s on 8 vCPUs (AMD EPYC).", "a search for forms with more bound waters by a learned potential (OrbMol-v2, with a cheap continuum), with single points by B3LYP-D4 in C-PCM water in PySCF (27 atoms): 84 s on 8 vCPUs (Intel Xeon).", "def2-TZVPD single points in PySCF, in three functionals in SMD water, 4 runs (57 to 63 atoms): 1,055 to 3,594 s each on 32 vCPUs (AMD EPYC, Intel Xeon).", "relaxation with outer waters by B3LYP-D4 in C-PCM water, in PySCF, 2 runs (63 atoms): 905 to 1,052 s each on 32 vCPUs (AMD EPYC)."]}